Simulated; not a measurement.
{"formula": "V3W3B4", "space_group": "Amm2", "property": "optical response and colour of a metal", "method": {"name": "r²SCAN", "program": "dft", "known_error": "In our tests on 21 metals, its reflectance near 633 nm missed the measured one by 4 percentage points in the median, but by 19 to 28 in copper, TiN and AuAl₂, and in an earlier test by 38 in VN."}, "notes": ["The spectrum is that of independent particles, without local fields or spin–orbit coupling. The free electrons' damping isn't calculated, but taken as 0.1 eV. The transitions between bands are smeared by 0.1 eV, and their lifetimes, which would smooth peaks and dips, are left out.", "A reflectance is a flat surface's at normal incidence, and the colour is that of its mirror reflection in daylight. They and ε are means over polarisations. The film is free-standing and has that mean ε, and the sunlight is AM1.5G. The sphere is far smaller than the wavelength, and a value for a range is a mean over photon energy.", "The lowest plasmon is taken as the first energy at which ε₁ rises through zero with an ε₂ under 2, or under 5 if that zero is sharp."], "values": {"unscreened_plasma_energy_of_free_electrons_eV": 4.2, "least_unscreened_plasma_energy_over_polarisations_eV": 3.55, "polarisation_of_plasmon_and_onset": "along c", "lowest_plasmon_eV": null, "interband_onset_eV": null, "reflectance_percent": {"450 nm": 50, "550 nm": 57, "633 nm": 58, "650 nm": 57}, "permittivity_at_633_nm": {"ε1": 2.2, "ε2": 28}, "interband_ε2": {"0.5 eV": 65, "0.75 eV": 48, "1 eV": 41, "1.25 eV": 40, "1.5 eV": 33, "2 eV": 27, "3 eV": 16, "5 eV": 13}, "colour_CIELAB": {"L*": 80, "a*": -1, "b*": 6, "C*": 6}, "sunlight_absorbed_by_an_opaque_piece_percent": 40, "daylight_through_a_10_nm_film_percent": 18, "width_of_hyperbolic_range_eV": 0.0, "absorption_of_a_small_sphere_in_water_um2_per_um3": {"400 to 700 nm": 12, "700 to 1350 nm": 4.0}, "mean_interband_ε2_from_800_to_2500_nm": 44}, "structure": {"cell": {"a": 3.106, "b": 8.228, "c": 8.271}, "sites": [["V", "2a", 0, 0, 0], ["V", "4e", 0.5, 0.247, 0.0721], ["W", "2a", 0, 0, 0.6457], ["W", "4d", 0, 0.1789, 0.3222], ["B", "2b", 0.5, 0, 0.2052], ["B", "2b", 0.5, 0, 0.4364], ["B", "4e", 0.5, 0.1108, 0.8265]], "relaxed_in": "r²SCAN", "starting_structure": "a calculated one from the Alexandria database"}, "ground_state": {"method": "r²SCAN", "program": "dft", "energy_above_hull_meV_per_atom": 6, "magnetic_order": "none"}, "notes_on_the_results": {"notes": ["The free electrons' plasma energy is 4.20 eV (3.5 along a, 4.5 along b and 4.5 along c). The plasmon is given for light polarised along c, where the crystal conducts best. That polarisation's ε₁ first rises through zero at 0.95 eV, but with an ε₂ of 37 that is too damped to count as a plasmon. That polarisation has no plasmon up to 24 eV.", "For light polarised along c, the ε₂ of the transitions between bands is already over 1 at 0.3 eV, the lowest energy that is looked at, so no onset is given.", "At 633 nm, depending on the polarisation, it reflects 56% along a, 59% along b and 58% along c, a contrast of 2 points by the unrounded values.", "The absorption of a small sphere of it in water has no strong, clear peak between 0.5 and 5 eV, but rises to 39 μm² per μm³ by 5 eV. The sphere's plasmon needs ε₁ near −3.5 and a small ε₂.", "From 3.71 eV to 5.53 eV, ε₁ is negative for one polarisation and positive for another, and that is the widest of several such stretches. But to count as hyperbolic it has to be larger in size than ε₂ in both, and no such range is 0.05 eV wide. Within that stretch it comes nearest at 5.34 eV, where ε is 1.4 + 15i along a, −0.93 + 11i along b and −1.1 + 13i along c."]}, "run_times": {"this_property": ["r²SCAN single point with independent-particle optics (10 atoms, 576 k-points, 144-point k-mesh for the optics, 115 bands, k·p interpolation between the k-points): 85 s on 4 vCPUs (AMD EPYC)."]}}